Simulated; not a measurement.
{"formula": "Nd3CuSiS7", "space_group": "P6_3", "property": "Raman spectrum", "method": {"name": "harmonic modes at Γ, from force constants, Born charges and Raman tensors by perturbation theory in r²SCAN, with Placzek's formula for a powder's areas at 532 nm and 300 K, off resonance", "program": "Our DFT code, with our own scripts for the modes, their symmetries and their areas", "known_error": "In our tests on 40 insulators, half of 110 measured Raman lines were met within 1.4%, and nine in ten within 7%; the line of largest area was the one that is measured strongest in 8 of 10 crystals (whose spectra we took from memory), and no efficiency was set against a measured one."}, "notes": ["Strongest means of largest area. Widths aren't calculated, and a narrow line may stand taller.", "Only a few kinds of bond are examined in naming a mode's motion, so it may also stretch others.", "Copper's filled 3d levels lie too high in r²SCAN, which often makes the gap far too narrow, so the electrons' response may be several times too large.", "Our tests of these vibrations against measurement had no crystal with a partly filled 4f shell in the core.", "Stability away from Γ wasn't calculated.", "The remaining notes are on the crystal's structure and ground state.", "Nd is calculated as trivalent, with its 4f electrons held in the core, so their moment and levels are left out. Its PAW file is pslibrary's, regenerated with an added f projector that was set by agreement with VASP.", "r²SCAN puts Cu's and Ag's filled d levels too high, so such a compound's gap is typically 0.6 to 1.1 eV too narrow, and can close."], "caution": "Some of these results are doubtful; see the notes after them.", "structure": {"cell": {"a": 10.19, "c": 5.782}, "sites": [["Nd", "6c", 0.1246, 0.357, 0], ["Cu", "2a", 0, 0, 0.4748], ["Si", "2b", "1/3", "2/3", 0.5871], ["S", "2b", "1/3", "2/3", 0.2238], ["S", "6c", 0.087, 0.2506, 0.4844], ["S", "6c", 0.113, 0.5881, 0.7292]], "relaxed_in": "r²SCAN", "starting_structure": "a calculated one from the Materials Project"}, "values": {"lines_allowed_by_symmetry": 34, "strongest_line_cm-1": 398, "strongest_line_percent_of_area": 23, "strongest_line_efficiency_1e-9_per_cm_per_sr": 350, "total_efficiency_1e-9_per_cm_per_sr": 1500, "lines": [{"frequency_cm-1": 54, "symmetry": "A", "area_percent_of_strongest": "<1", "kinetic_energy_and_motion": "Nd 81%"}, {"frequency_cm-1": 75, "symmetry": "A", "area_percent_of_strongest": 9, "kinetic_energy_and_motion": "Cu 76%, Nd 15%"}, {"frequency_cm-1": 80, "symmetry": "E1", "area_percent_of_strongest": 2, "kinetic_energy_and_motion": "Nd 91%"}, {"frequency_cm-1": 83, "symmetry": "E2", "area_percent_of_strongest": 11, "kinetic_energy_and_motion": "Nd 89%"}, {"frequency_cm-1": 90, "symmetry": "E2", "area_percent_of_strongest": "<1", "kinetic_energy_and_motion": "Nd 82%"}, {"frequency_cm-1": 109, "symmetry": "E1", "area_percent_of_strongest": 3, "kinetic_energy_and_motion": "Nd 73%, Cu 16%"}, {"frequency_cm-1": 113, "symmetry": "E2", "area_percent_of_strongest": "<1", "kinetic_energy_and_motion": "Nd 55%, Cu 25%, S 18%"}, {"frequency_cm-1": 118, "symmetry": "E2", "area_percent_of_strongest": 2, "kinetic_energy_and_motion": "Nd 45%, Cu 36%, S 18%"}, {"frequency_cm-1": 129, "symmetry": "E1", "area_percent_of_strongest": 24, "kinetic_energy_and_motion": "Cu 44%, S 34%, Nd 17%"}, {"frequency_cm-1": 139, "symmetry": "A", "area_percent_of_strongest": 44, "kinetic_energy_and_motion": "S 60%, Nd 28%"}, {"frequency_cm-1": 141, "symmetry": "E1", "area_percent_of_strongest": 15, "kinetic_energy_and_motion": "S 49%, Nd 35%"}, {"frequency_cm-1": 149, "symmetry": "E2", "area_percent_of_strongest": 6, "kinetic_energy_and_motion": "S 60%, Si 20%, Nd 15%"}, {"frequency_cm-1": 159, "symmetry": "A", "area_percent_of_strongest": 22, "kinetic_energy_and_motion": "Nd 77%, S 20%"}, {"frequency_cm-1": 174, "symmetry": "E1", "area_percent_of_strongest": 55, "kinetic_energy_and_motion": "S 92%"}, {"frequency_cm-1": 177, "symmetry": "E2", "area_percent_of_strongest": 9, "kinetic_energy_and_motion": "S 93%"}, {"frequency_cm-1": 179, "symmetry": "A", "area_percent_of_strongest": 5, "kinetic_energy_and_motion": "S 67%, Nd 24%"}, {"frequency_cm-1": 191, "symmetry": "E1", "area_percent_of_strongest": 10, "kinetic_energy_and_motion": "S 88%"}, {"frequency_cm-1": 216, "symmetry": "A", "area_percent_of_strongest": 5, "kinetic_energy_and_motion": "S 86%"}, {"frequency_cm-1": 219, "symmetry": "E2", "area_percent_of_strongest": 5, "kinetic_energy_and_motion": "S 97%"}, {"frequency_cm-1": 226, "symmetry": "E2", "area_percent_of_strongest": 3, "kinetic_energy_and_motion": "S 93%"}, {"frequency_cm-1": 228, "symmetry": "E1", "area_percent_of_strongest": 46, "kinetic_energy_and_motion": "S 92%"}, {"frequency_cm-1": 244, "symmetry": "A", "area_percent_of_strongest": 2, "kinetic_energy_and_motion": "S 94%"}, {"frequency_cm-1": 258, "symmetry": "E1", "area_percent_of_strongest": "<1", "kinetic_energy_and_motion": "S 83%"}, {"frequency_cm-1": 266, "symmetry": "E2", "area_percent_of_strongest": 9, "kinetic_energy_and_motion": "S 90%"}, {"frequency_cm-1": 287, "symmetry": "A", "area_percent_of_strongest": 6, "kinetic_energy_and_motion": "S 87%"}, {"frequency_cm-1": 289, "symmetry": "E2", "area_percent_of_strongest": 9, "kinetic_energy_and_motion": "S 88%"}, {"frequency_cm-1": 299, "symmetry": "E1", "area_percent_of_strongest": 1, "kinetic_energy_and_motion": "S 93%"}, {"frequency_cm-1": 309, "symmetry": "A", "area_percent_of_strongest": 2, "kinetic_energy_and_motion": "S 96%; stretches Cu–S"}, {"frequency_cm-1": 317, "symmetry": "E2", "area_percent_of_strongest": 13, "kinetic_energy_and_motion": "S 83%, Cu 16%; stretches Cu–S"}, {"frequency_cm-1": 319, "symmetry": "E1", "area_percent_of_strongest": 4, "kinetic_energy_and_motion": "S 82%, Cu 17%; stretches Cu–S"}, {"frequency_cm-1": 398, "symmetry": "A", "area_percent_of_strongest": 100, "kinetic_energy_and_motion": "S 100%"}, {"frequency_cm-1": 497, "symmetry": "E1", "area_percent_of_strongest": 2, "kinetic_energy_and_motion": "Si 62%, S 38%; stretches Si–S"}, {"frequency_cm-1": 515, "symmetry": "E2", "area_percent_of_strongest": 1, "kinetic_energy_and_motion": "Si 61%, S 38%; stretches Si–S"}, {"frequency_cm-1": 548, "symmetry": "A", "area_percent_of_strongest": 1, "kinetic_energy_and_motion": "Si 61%, S 39%; stretches Si–S"}], "optical_modes_by_where_symmetry_allows_them": {"Raman": "12E2", "Raman and infrared": "11A + 11E1", "neither Raman nor infrared": "12B"}, "mean_electronic_permittivity": 6.78}, "ground_state": {"method": "r²SCAN", "program": "our DFT code", "energy_above_hull_meV_per_atom": 0, "magnetic_order_without_4f_moments": "none"}, "notes_on_the_results": {"notes": ["In the vibration at 398 cm⁻¹, with the largest move of an atom taken as 0.1 Å, the first-order changes of length include +0.08 to +0.10 Å for Si–S (2.10 to 2.14 Å long, and changing most at 2.14) and −0.06 to +0.01 Å for Nd–S (2.84 to 3.13 Å long, and changing most at 3.05).", "For the three strongest lines, the sites with at least 15% of the kinetic energy are: S3 (77%) and S1 (22%) in the A line at 398 cm⁻¹; S2 (51%), S1 (25%) and S3 (16%) in the E1 line at 174 cm⁻¹; S3 (61%) and S1 (23%) in the E1 line at 228 cm⁻¹. An element's sites are numbered in the structure's order.", "With a least direct gap of only 2.03 eV in r²SCAN, the Raman strengths are rough, and in our test a gap of 1.2 eV gave ZnO the wrong strongest line. They grow fast as a gap narrows, so any error in the gap shows in them, and a laser of 2.33 eV that is near the real gap, or above it, gives other strengths, by resonance.", "Polar modes are given at their transverse frequencies, with only the Raman area that is scattered within about 15 cm⁻¹ of those. Their longitudinal and oblique waves scatter at other frequencies, up to 567 cm⁻¹, and are left out of the lines, the total and the shares."]}, "run_times": {"this_property": ["Our DFT code, r²SCAN DFPT Γ-point phonons, permittivity and Born charges with their ground state (24 atoms, 45 k-points, 288-point k-mesh for the field's response in a reduced basis): 25 min on 16 vCPUs (AMD EPYC).", "Our DFT code, r²SCAN DFPT Raman tensors and χ⁽²⁾ with their ground state (24 atoms, 36 k-points, 288-point k-mesh for the field's response in a reduced basis): 68 min on 32 vCPUs (AMD EPYC).", "Together these used 43 vCPU-hours."]}}